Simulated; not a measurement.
{"formula": "La2YAg2", "space_group": "P4/mbm", "property": "electric field gradients and quadrupole couplings", "method": {"name": "r²SCAN", "program": "dft", "known_error": "In our tests on 74 crystals, 83 quadrupole couplings of various elements lay typically 10% from the measured ones, and within 25% four times in five, though small ones can be far off."}, "notes": ["The gradients are for atoms at rest. Vzz is the tensor's principal value of largest size. A coupling is the size of eQVzz/h, for the isotope's tabulated quadrupole moment Q (Stone, IAEA, INDC(NDS)-0833, 2021)."], "caution": "Some of these results are doubtful; see the notes after them.", "values": {"sites": {"La": {"Vzz_1e21_V_per_m2": -4.46, "asymmetry": 0.12, "Vzz_axis": "at right angles to c", "isotope": "139La", "quadrupole_coupling_size_MHz": 22.2, "highest_NQR_line_MHz": 4.76}, "Y": {"Vzz_1e21_V_per_m2": 0.83, "asymmetry": 0.0}, "Ag": {"Vzz_1e21_V_per_m2": 12.3, "asymmetry": 0.4}}}, "structure": {"cell": {"a": 8.566, "c": 3.979}, "sites": [["La", "4g", 0.1722, 0.6722, 0], ["Y", "2b", 0, 0, 0.5], ["Ag", "4h", 0.3761, 0.8761, 0.5]], "relaxed_in": "r²SCAN", "starting_structure": "a calculated one from the Alexandria database"}, "ground_state": {"method": "r²SCAN", "program": "dft", "energy_above_hull_meV_per_atom": 42, "magnetic_order": "none"}, "notes_on_the_results": {"notes": ["Among the atoms of La, Vzz lies along 2 different directions.", "At Y and Ag, a coarser mesh of k-points may change the gradient by up to a quarter, or by 0.04 × 10²¹ V/m² where it is small."]}, "run_times": {"this_property": ["r²SCAN single point with electric field gradients, 2 runs (10 atoms): 10 s (648 k-points) and 23 s (1,372 k-points) on 16 vCPUs (AMD EPYC)."]}}